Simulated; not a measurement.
{"material": "amorphous Ti₃₃Bi₃₁Ta₂₄La₁₂ oxide", "nominal_atomic_percent": {"Bi": 10.67, "La": 4.13, "O": 65.58, "Ta": 8.26, "Ti": 11.36}, "how_its_cells_were_made": "The learned potential PET-MAD-S 1.6 cooled 6 melts of about 98 atoms (starting temperature 4100 to 4400 K) at 89 to 98 K/ps, with its pressure corrected to DFT's, to 45% of their starting temperature, and then to 300 K in a few ps. VASP, in r²SCAN+rVV10 without spin, then relaxed each glass's atoms and volume at 0 K. Springs kept the hot anions from pairing. So fast a quench leaves more disorder than a real glass has, and the composition may really crystallise or unmix.", "cell": "Number 5 of 6. One cell's values scatter about the glass's.", "atoms_in_the_cell": {"Bi": 11, "La": 4, "O": 67, "Ta": 9, "Ti": 11}, "structure": {"method": "A learned potential's quench, last relaxed in r²SCAN+rVV10 by our DFT code.", "cubic_cell_side_angstrom": 11.381, "positions_angstrom": {"Bi": [[10.62, 9.96, 4.54], [9.45, 8.43, 1.75], [10.13, 3.26, 0.58], [3.82, 10.36, 8.28], [8.65, 3.67, 8.49], [10.34, 0.88, 7.2], [6.95, 2.44, 0.49], [8.86, 6.33, 10.68], [3.7, 4.09, 0.58], [2.44, 0.57, 11.38], [9.61, 7.41, 7.08]], "La": [[4.02, 6.73, 3.73], [4.01, 7.99, 0.06], [1.33, 3.32, 4.1], [4.73, 2.27, 3.65]], "O": [[3.73, 2.17, 10.91], [1.15, 4.54, 0.25], [11.03, 1.14, 0.49], [6.59, 10.75, 6.31], [8.66, 1.92, 2.41], [0.65, 5.6, 2.91], [9.92, 6.24, 4.95], [1.24, 8.93, 8.36], [10.04, 5.11, 7.5], [1.19, 10.48, 4.05], [10.86, 9.75, 11.12], [8.23, 6.7, 2.46], [5.99, 9.99, 9.1], [8.37, 10.24, 9.77], [9.6, 10.45, 2.73], [10.65, 2.3, 4.41], [5.29, 8.06, 5.13], [6.22, 5.75, 3.65], [5.75, 9.76, 0.57], [6.99, 8.38, 7.21], [8.7, 2.53, 6.3], [8.23, 0.58, 7.68], [4.19, 8.67, 2.36], [3.48, 3.62, 5.43], [2.42, 0.25, 6.73], [2.78, 6.88, 7.41], [3.88, 6.06, 9.96], [2.88, 6.42, 1.57], [5.07, 5.72, 7.37], [8.03, 4.53, 0.73], [8.91, 2.08, 10.64], [6.22, 0.68, 2.31], [2.92, 3.29, 2.38], [2.65, 1.43, 4.63], [4.93, 1.38, 6.0], [10.6, 6.74, 0.81], [0.0, 8.05, 6.01], [8.62, 4.29, 3.73], [3.91, 1.05, 8.47], [8.31, 0.54, 4.59], [10.92, 8.17, 3.29], [8.22, 8.12, 4.84], [5.86, 3.63, 10.31], [6.39, 2.38, 7.86], [2.0, 7.2, 4.81], [3.17, 10.22, 10.35], [10.62, 2.75, 8.21], [6.1, 0.96, 10.32], [1.3, 2.65, 6.69], [10.66, 0.25, 9.18], [2.94, 9.34, 6.0], [5.75, 6.52, 0.86], [9.89, 4.61, 10.19], [1.53, 4.9, 8.56], [7.63, 6.01, 8.85], [6.79, 9.84, 3.33], [6.8, 2.53, 4.74], [8.22, 11.2, 0.63], [1.48, 7.59, 11.03], [5.59, 3.86, 1.83], [3.78, 3.44, 8.17], [3.64, 0.11, 1.64], [7.52, 5.75, 6.11], [9.33, 9.64, 7.26], [10.38, 7.49, 9.32], [4.38, 10.82, 4.13], [0.7, 5.07, 5.68]], "Ta": [[3.24, 2.11, 6.65], [3.47, 5.39, 8.34], [6.7, 9.18, 5.14], [5.01, 10.39, 2.37], [0.34, 4.21, 7.34], [9.89, 0.05, 10.87], [8.14, 5.99, 4.29], [6.91, 1.42, 6.27], [1.04, 6.15, 1.04]], "Ti": [[8.9, 2.52, 4.32], [7.76, 10.13, 7.98], [6.7, 5.43, 1.8], [2.67, 10.96, 4.96], [6.64, 6.56, 7.45], [1.82, 8.14, 6.6], [8.06, 0.22, 2.75], [6.72, 10.67, 10.68], [0.28, 6.64, 4.42], [5.14, 2.33, 9.28], [0.36, 8.54, 9.9]]}}, "density": {"method": "The volume that VASP's r²SCAN+rVV10 gave after the learned potential's quench.", "known_error": "It was 4% from the measured density (root mean square) in 45 oxide glasses and dense films.", "g_per_cm3": 6.85}, "thermal_conductivity": {"method": "Calculated by the harmonic theory of Allen and Feldman, in r²SCAN+rVV10 without spin, by our plane-wave PAW DFT code. That relaxed the cell's atoms again at its volume, to 0.003 eV/Å, and found its force constants by perturbation theory, at 500 eV and Γ. They were interpolated to 4×4×4 wavevectors, with the long-ranged forces of the Born charges. A mode's diffusivity sums its couplings to the others by the heat flux, and we gave that sum's delta function a Gaussian's standard deviation of 0.99 meV, which is four spacings of the lower half of the modes. The modes have Bose–Einstein statistics, and the structure is frozen at every temperature. Anharmonicity, the long free paths of sound waves, any electrons' heat and a film's interfaces are left out.", "known_error": "It usually reads low, and it failed its check on films. For about 55 bulk oxide glasses at room temperature, it gave a median 0.8 of the measured value, and 0.65 to 1.1 for eight in ten. About a quarter of those were measured as diffusivities, which we multiplied by our own heat capacities. For 19 oxide and nitride films the median was 0.8 too, but that range was 0.5 to 1.6, and it predicted the changes between one laboratory's films no better than assuming none. In–Zn and In–Ga–Zn oxides read 0.45 to 0.75, and no oxide of Hf or Zr could be checked. Other temperatures are nearly unchecked, and the cold values can be much lower still, as Si₃N₄'s was at 100 K.", "cautions": ["Some of these results are doubtful; see the notes after them."], "at_300_k_w_per_m_k": 0.667, "along_x_y_and_z_at_300_k_w_per_m_k": [0.641, 0.627, 0.732], "by_temperature_w_per_m_k": {"100 K": 0.333, "150 K": 0.46, "200 K": 0.552, "250 K": 0.619, "300 K": 0.667, "400 K": 0.727, "500 K": 0.761, "600 K": 0.782}, "notes_on_the_results": {"cautions": ["In this cell, some interpolated modes away from Γ are imaginary, and are left out."]}}, "dielectric_response": {"method": "Perturbation theory in r²SCAN+rVV10 by our DFT code, on a shifted 2×2×2 mesh, with the ions' part from the harmonic modes at Γ. One soft mode can dominate that part in a cell.", "known_error": "These weren't themselves checked against measurements. In 356 oxide cells both constants were a median 2% above those of a method in VASP, whose static constant erred by about 25% against measured oxides. That one was 1.6 to 1.8 times too high for five of nine films with much La or Zr, and only 0.4 to 0.6 of the four highest measured constants, those of Nb₂O₅, SrTa₂O₆, LaLuO₃ and a bismuth borate.", "electronic_dielectric_constant": 4.83, "static_dielectric_constant": 29.6, "mean_born_charges_e": {"Bi": 4.24, "La": 4.55, "O": -2.6, "Ta": 6.12, "Ti": 4.92}}, "run_times": ["r²SCAN+rVV10 relaxation, perturbation theory with a field and Allen–Feldman sums in our DFT code (102 atoms): 793 s on 16 vCPUs (AMD EPYC)."]}